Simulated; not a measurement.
{"formula": "TaCu4Au5", "space_group": "P4/mmm", "property": "plasma frequency and Fermi velocity", "method": {"name": "r²SCAN", "program": "The DFT code and BoltzTraP2 26.3.1", "known_error": "In our tests on 28 metals, its plasma frequencies missed the measured ones by 13% in the median and were mostly too high, most of all in the magnets Fe and FeSn, at 1.7 and 2.6 times the measured."}, "notes": ["BoltzTraP2 interpolated the bands from 156 irreducible k-points. The sums over the Fermi surface are at 300 K, without spin–orbit coupling. The plasma frequency is Drude's, unscreened. All electrons are taken to have one mean free path λ, which isn't calculated. Correlations that make electrons heavier are left out."], "structure": {"cell": {"a": 2.911, "c": 17.799}, "sites": [["Ta", "1a", 0, 0, 0], ["Cu", "2g", 0, 0, 0.2111], ["Cu", "2g", 0, 0, 0.4035], ["Au", "1d", 0.5, 0.5, 0.5], ["Au", "2h", 0.5, 0.5, 0.1124], ["Au", "2h", 0.5, 0.5, 0.307]], "relaxed_in": "r²SCAN", "starting_structure": "a calculated one from the Alexandria database"}, "values": {"plasma_frequency_eV": 6.18, "rms_fermi_velocity_1e5_m_per_s": 7.78, "resistivity_times_mean_free_path_1e-16_ohm_m2": 10.6, "lowest_plasma_frequency_eV": 5.0, "highest_plasma_frequency_eV": 6.7, "resistivity_times_mean_free_path_along_best_axis_1e-16_ohm_m2": 8.95, "resistivity_times_mean_free_path_along_worst_axis_1e-16_ohm_m2": 17.0}, "ground_state": {"method": "r²SCAN", "program": "dft", "energy_above_hull_meV_per_atom": 22, "magnetic_order": "none"}, "notes_on_the_results": {"notes": ["The plasma frequency is 6.70 eV in the ab plane and 5.00 along c, with a root mean square of 6.18. On their own k-mesh, these sums have 0.36 states per eV and atom at the Fermi level.", "The resistivity times λ is 8.95 × 10⁻¹⁶ Ω m² in the ab plane and 17.0 along c, with a harmonic mean of 10.6."]}, "run_times": {"this_property": ["r²SCAN single point with band energies (10 atoms, 392 k-points, bands at 63 k-points): 29 s on 4 vCPUs (AMD EPYC).", "r²SCAN single point with band energies, 2 runs (10 atoms, 392 k-points): 13 s (bands at 156 k-points) and 20 s (bands at 320 k-points) on 16 vCPUs (AMD EPYC).", "BoltzTraP2, band interpolation and Boltzmann transport, 2 runs (10 atoms): 16 s (10 bands, 63 irreducible k-points) and 17 s (11 bands, 156 irreducible k-points) on 4 vCPUs (AMD EPYC).", "Together these used 13 vCPU-minutes."]}}